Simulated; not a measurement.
{"step": "AlH2(CH3)* → AlH2* + CH3*", "face": "CoAl(110)", "about": "Part of a network of reactions for the thermal atomic layer deposition of CoAl on itself. The slab was cut from the crystal at rev-vdW-DF2's lattice (a = 2.839 Å), and is 6.2 Å thick, with its lowest 50% of atoms held and Al and Co outermost. It's the face that NiAl and RhAl have lowest in rev-vdW-DF2, and its surface energy is 5% above that of CoAl's own lowest, (210), at the middle of the film's range of chemical potentials. In rev-vdW-DF2's tests of this slab with Cl, CO and an adatom, a finer k-mesh than the energies' moved an energy of adsorption by up to 0.02 eV (0.8%), a wider cell (where the site was the same) by 0.006 eV (0.3%), and more held layers by 0.04 eV (1.9%), where the percentages are of those energies' mean size. The clean slab has no moment in rev-vdW-DF2, but r²SCAN+rVV10 has a magnetic state that is 41 meV an atom lower, which isn't used.", "method": "Plane-wave PAW DFT in our DFT code. rev-vdW-DF2 made the structures and vibrations, from starts that learned potentials proposed, and r²SCAN+rVV10, optB88-vdW and RPBE are single points on those structures. optB88-vdW is close kin to rev-vdW-DF2, so their agreement shows little, and RPBE has no dispersion, so it binds large fragments too weakly. A star marks what is adsorbed. Each fragment is alone in its cell on a clean face, where a film that grows is crowded and rough. Energies are electronic, with no zero-point energy unless they say so. The slab is Al32Co32, with its lowest 32 atoms held, in a cell of 0.91 nm² by 22.5 Å, with a dipole correction. Its k-mesh is 2×2 shifted for structures and 3×3 shifted for energies, which are extrapolated from a Gaussian smearing of 0.2 eV. Each energy had a search for lower electronic states. rev-vdW-DF2's also tested for a magnet, and the other methods have spin only where it found one. Wavenumbers are with the slab held still, so by the reduced mass the stretch of a bond to one of its atoms is too low, by up to about half where that atom is much the lighter. Reactants and products are each at their lowest found, and apart, from runs that aren't among those timed here. Free molecules and solids were relaxed in rev-vdW-DF2 too, in cells and meshes of their own, and each method has one cutoff for them and the slab. Atoms count as bonded within 1.22 times the sum of their covalent radii plus 0.1 Å, and hollows of different stacking aren't told apart.", "search": "The learned potential PET-MAD began 18 scans and 40 guesses with the bonds half made, and refined the lowest, which it also tried at 24 other places. Another learned potential climbed from 32 copies of the lowest tops. A second search began from a low pose of AlH2(CH3)* that DFT had relaxed, and DFT also tried pulling that apart. DFT tried 3 of the lowest paths, and a lower one may exist. Moves between sites and conformers are taken to be faster than the step. One calculator jumped between all these structures, which is the likely cause of any warning on its trajectory's energy.", "known_errors": ["Against 15 barriers of small molecules on Ru, Rh, Ir and NiAl, derived from measurements (three are those of functionals that match molecular beams, one of them RPBE), the mean absolute error was 0.41 eV (46% of the mean size) in rev-vdW-DF2, 0.50 (55%) in r²SCAN+rVV10, 0.35 (39%) in optB88-vdW and 0.16 (18%) in RPBE. On average rev-vdW-DF2 put the 7 from the gas 0.56 eV (77%) too low, the 5 splittings on the surface 0.29 eV (31%) too low and the 3 recombinations 0.28 eV (22%) too high. In rev-vdW-DF2, 29 differences between them of over 0.2 eV (0.87 on average) were 58% off, and 86% had the right sign. So rev-vdW-DF2 missed our pass mark (0.2 eV and 25%, with differences under 50% off and 85% right in sign). RPBE met it. Trends between faces are barely tested. No measured case had a halogen, a precursor or a large ligand, or was on Mo or a silicide.", "In all 26 whole reactions that were checked against tabulated enthalpies (of metal halides, carbonyls and RuO₄), all four methods put the way from the gaseous precursor to the film too far uphill, by a mean 1.6 to 1.9 eV a molecule (47% to 57% of the mean size). Their spread doesn't show this error, and how it's shared among the steps is unknown.", "A random 162 steps were searched again on PET-MAD alone, about three times as hard and from another seed. In rev-vdW-DF2 its top was over 0.1 eV lower (about 14% of a typical barrier) in 24, and that much higher in 11. Only 10 of the lower ones were converged saddles that lead to the products, and those were at most 0.5 eV lower.", "As a test of the program alone, VASP made r²SCAN+rVV10 single points on the same structures for 1099 steps of smaller fragments without spin. Its barriers differed from our DFT code's by a mean 0.004 eV (0.6% of their mean size), and by at most 0.03."], "outcome": "On the lowest proposed path DFT found no saddle, and its start relaxed straight to the products. The top is no stationary point: DFT relaxed it with its reacting coordinates held where PET-MAD's path was highest, and with springs on any other bond within the adsorbate that was about to part.", "top_above_the_reactants_eV": {"r²SCAN+rVV10": 1.2, "RPBE": 1.35}, "top_above_the_free_molecule_eV": {"r²SCAN+rVV10": -3.03, "optB88-vdW": -2.41, "RPBE": -1.75, "signs": "agree"}, "reaction_energy_eV": {"rev-vdW-DF2": 0.59, "r²SCAN+rVV10": 0.59, "optB88-vdW": 0.63, "RPBE": 0.87, "range": "0.28 eV, 42% of their mean size (0.04 eV without RPBE)", "signs": "agree"}, "rates": {"about": "By transition-state theory, at kT/h over the highest in free energy of the top and the two sides, with no tunnelling, diffusion or count of equivalent paths. Where two fragments meet, a constant is per site, and is to be multiplied by both coverages. The adsorbate's atoms vibrate harmonically on a rigid slab, with imaginary modes and those under 50 cm⁻¹ raised to that, which understates the entropy of what is loosely bound.", "°C": [200, 300, 400], "forward": {"rev-vdW-DF2_zero_point_change_to_the_top_eV": -0.02, "rev-vdW-DF2_prefactor_over_the_top_at_300_°C_per_s": "2.1e+11", "log10_rate_constant_per_s": {"rev-vdW-DF2": [-0.1, 1.9, 3.3], "r²SCAN+rVV10": [-1.2, 1.0, 2.5], "optB88-vdW": [-0.1, 1.9, 3.3], "RPBE": [-2.9, -0.4, 1.3], "range": [2.8, 2.3, 2.0], "range_without_RPBE": [1.1, 0.9, 0.8]}}, "backward": {"rev-vdW-DF2_zero_point_change_to_the_top_eV": 0.01, "rev-vdW-DF2_prefactor_over_the_top_at_300_°C_per_s": "6.9e+12", "log10_rate_constant_per_s": {"rev-vdW-DF2": [7.4, 8.4, 9.1], "r²SCAN+rVV10": [6.3, 7.5, 8.3], "optB88-vdW": [7.8, 8.7, 9.4], "RPBE": [7.6, 8.5, 9.2], "range": [1.5, 1.2, 1.1], "range_without_RPBE": [1.5, 1.2, 1.1]}}, "from_the_gas": {"about": "Of an ideal gas that is trapped at every collision, and then either leaves or takes this step, on 15 sites a nm².", "collisions_per_site_and_s_at_10_Pa": [12000.0, 11000.0, 10000.0], "log10_chance_per_collision": {"rev-vdW-DF2": [0.0, 0.0, 0.0], "r²SCAN+rVV10": [0.0, 0.0, 0.0], "optB88-vdW": [0.0, 0.0, 0.0], "RPBE": [0.0, 0.0, 0.0], "range": [0.0, 0.0, 0.0], "range_without_RPBE": [0.0, 0.0, 0.0]}}}, "in_rev-vdW-DF2": {"apart": {"AlH2(CH3)*": "Al to 2 Al and 2 Co; H to 1 Co (×2)", "AlH2*": "Al to 2 Al and 2 Co; H to 1 Co", "CH3*": "C to 1 Al and 2 Co"}, "along_the_path": {"top": {"eV_against_the_top_on_the_structures_mesh": 0.0, "parting_Al1–C2_Å": 3.55, "bonded": "Al to 2 Al and 2 Co; C to 1 Al and 1 Co; H to 1 Co"}, "after": {"eV_against_the_top_on_the_structures_mesh": -0.23, "parting_Al1–C2_Å": 2.92, "bonded": "Al to 2 Al and 2 Co; C to 2 Co; H to 1 Co (×2)"}}, "at_the_top": {"bonds_to_the_slab_Å": {"Al1–Co(s)": [2.3, 2.39], "Al1–Al(s)": [2.78, 2.8], "C2–Co(s)": [2.09], "C2–Al(s)": [2.27], "H7–Co(s)": [1.54]}, "own_bonds_Å": {"C2–H3": 1.11, "C2–H4": 1.1, "C2–H5": 1.12, "Al1–H6": 1.59, "Al1–H7": 1.89}, "bader_charge_e": 0.04, "bader_charges_e": {"Al1": 1.67, "C2": -0.56, "H3": 0.0, "H4": 0.01, "H5": 0.04, "H6": -0.69, "H7": -0.43}, "work_function_eV": {"clean": 5.0, "with_it": 4.66}, "d_band_centre_of_the_bonded_atoms_when_clean_eV": -0.72, "largest_move_of_a_slab_atom_Å": 0.15, "wavenumbers_cm-1": "138i 136 179 191 253 266 320 341 412 419 476 648 774 1145 1305 1386 1729 1872 2775 2874 2991"}}, "notes": ["Another path has a saddle in rev-vdW-DF2, at +0.31 eV from this top.", "No barrier was sought between the gas and its adsorbed state."], "run_times": ["a search for a fragment's poses with the learned potential PET-MAD (71 atoms): 219 s on 16 vCPUs (AMD EPYC).", "a search for a step's saddles with the learned potential PET-MAD, 2 runs (71 atoms): 1,519 to 1,651 s each on 16 vCPUs (AMD EPYC, Intel Xeon).", "rev-vdW-DF2 search for a saddle and its ends in our DFT code, with the learned potential PET-MAD choosing the steps, 4 runs (71 atoms): 389 to 766 s each on 16 vCPUs (AMD EPYC, Intel Xeon).", "rev-vdW-DF2 relaxation of a slab in our DFT code (64 atoms): 17 s on 16 vCPUs (AMD EPYC).", "rev-vdW-DF2 single point on a slab in our DFT code, with a search for lower electronic states, 3 runs (64 to 71 atoms): 11 to 328 s each on 16 vCPUs (AMD EPYC).", "r²SCAN+rVV10 single point on a slab in our DFT code, with a search for lower electronic states, 2 runs (64 to 71 atoms): 62 to 121 s each on 16 vCPUs (AMD EPYC).", "optB88-vdW single point on a slab in our DFT code, with a search for lower electronic states, 2 runs (64 to 71 atoms): 23 to 37 s each on 16 vCPUs (AMD EPYC).", "RPBE single point on a slab in our DFT code, with a search for lower electronic states, 2 runs (64 to 71 atoms): 15 to 35 s each on 16 vCPUs (AMD EPYC).", "searches for saddles and their ends with a learned potential, and not DFT (71 atoms): 28 s on one shared H100.", "rev-vdW-DF2 force constants of an adsorbate by finite differences in our DFT code, 2 runs (71 atoms): 263 to 279 s each on 16 vCPUs (AMD EPYC)."]}